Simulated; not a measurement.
{"formula": "Mg3Pt2", "space_group": "Immm", "property": "optical response and colour of a metal", "method": {"name": "r²SCAN", "program": "dft", "known_error": "In our tests on 21 metals, its reflectance near 633 nm missed the measured one by 4 percentage points in the median, but by 19 to 28 in copper, TiN and AuAl₂, and in an earlier test by 38 in VN."}, "notes": ["The spectrum is that of independent particles, without local fields or spin–orbit coupling. The free electrons' damping isn't calculated, but taken as 0.1 eV. The transitions between bands are smeared by 0.1 eV, and their lifetimes, which would smooth peaks and dips, are left out.", "A reflectance is a flat surface's at normal incidence, and the colour is that of its mirror reflection in daylight. They and ε are means over polarisations. The film is free-standing and has that mean ε, and the sunlight is AM1.5G. The sphere is far smaller than the wavelength, and a value for a range is a mean over photon energy. The dip is the lowest clear local minimum from 390 to 750 nm, and its place is only rough.", "The lowest plasmon is taken as the first energy at which ε₁ rises through zero with an ε₂ under 2, or under 5 if that zero is sharp."], "caution": "The crystal's structure or ground state is in some doubt; see the notes after the results.", "structure": {"cell": {"a": 4.202, "b": 5.69, "c": 7.398}, "sites": [["Mg", "2a", 0, 0, 0], ["Mg", "4j", 0.5, 0, 0.302], ["Pt", "4h", 0, 0.2295, 0.5]], "relaxed_in": "r²SCAN", "starting_structure": "a calculated one from the Alexandria database"}, "values": {"unscreened_plasma_energy_of_free_electrons_eV": 6.17, "least_unscreened_plasma_energy_over_polarisations_eV": 4.99, "polarisation_of_plasmon_and_onset": "along a", "lowest_plasmon_eV": null, "interband_onset_eV": null, "reflectance_percent": {"450 nm": 49, "550 nm": 45, "633 nm": 50, "650 nm": 52}, "permittivity_at_633_nm": {"ε1": -1.3, "ε2": 8.2}, "dip_in_reflectance": {"wavelength_nm": 520, "reflectance_percent": 43}, "interband_ε2": {"0.5 eV": 23, "0.75 eV": 16, "1 eV": 14, "1.25 eV": 16, "1.5 eV": 12, "2 eV": 7.8, "3 eV": 14, "5 eV": 4.8}, "plasmonic_quality_−ε1/ε2_at_633_nm": 0.16, "colour_CIELAB": {"L*": 73, "a*": 5, "b*": -3, "C*": 6}, "sunlight_absorbed_by_an_opaque_piece_percent": 39, "daylight_through_a_10_nm_film_percent": 41, "width_of_hyperbolic_range_eV": 0.0, "absorption_of_a_small_sphere_in_water_um2_per_um3": {"400 to 700 nm": 19, "700 to 1350 nm": 7.7}, "mean_interband_ε2_from_800_to_2500_nm": 16}, "ground_state": {"method": "r²SCAN", "program": "dft", "energy_above_hull_meV_per_atom": 24, "magnetic_order": "none"}, "notes_on_the_results": {"notes": ["The free electrons' plasma energy is 6.17 eV (7.0 along a, 5.0 along b and 6.4 along c). The plasmon is given for light polarised along a, where the crystal conducts best. That polarisation's ε₁ first rises through zero at 7.18 eV, but with an ε₂ of 2.3 that is too damped to count as a plasmon. With such a loss a zero counts only if its width is under a fifth of its energy, and this one's width is 3.06 eV. That polarisation has no plasmon up to 24 eV.", "Up to 8 eV, the mean ε₂ of the transitions between bands has a local peak of 15 at 2.8 eV. For light polarised along a, the ε₂ of the transitions between bands is already over 1 at 0.3 eV, the lowest energy that is looked at, so no onset is given.", "At 633 nm, by axis, ε is −11 + 6.6i along a, 7.1 + 11i along b and 0.11 + 6.7i along c. Depending on the polarisation, it reflects 76% along a, 38% along b and 35% along c, a contrast of 41 points.", "The absorption of a small sphere of it in water has no strong, clear peak between 0.5 and 5 eV, but rises to 97 μm² per μm³ by 5 eV. The sphere's plasmon needs ε₁ near −3.5 and a small ε₂.", "From 1.49 eV to 2.99 eV, ε₁ is negative for one polarisation and positive for another, and that is the widest of several such stretches. But to count as hyperbolic it has to be larger in size than ε₂ in both, and no such range is 0.05 eV wide. Within that stretch it comes nearest at 2.24 eV, where ε is −4.7 + 6.1i along a, 9.3 + 13i along b and 3.7 + 11i along c.", "The remaining notes are on the crystal's structure and ground state.", "The crystal lies 24 meV per atom above another structure of this formula, one from our own calculations in space group C2/c."]}, "run_times": {"this_property": ["r²SCAN single point with independent-particle optics (5 atoms, 640 k-points, 37 empty bands): 7.0 min on 4 vCPUs (AMD EPYC)."]}}